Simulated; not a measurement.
{"formula": "SrRhCu2", "space_group": "Pmmn", "property": "orbital make-up of the electronic states", "method": {"name": "r²SCAN, with Löwdin's projections of the states", "program": "our DFT code", "known_error": "In our tests on 61 crystals, our DFT code and VASP agreed within 0.05 eV on a centre and 1 point on a share nine times in ten, but another choice of orbitals often changes a share by 10 to 60% of itself, and typically moves a centre by 0.1 eV, or by 0.3 for an early metal's d and 0.7 for a metal's p."}, "notes": ["Our DFT code projects the states on free atoms' orbitals, made orthogonal by Löwdin's method, and our own script averages over energy, so counts and shares are approximate.", "A shell's centre is the mean energy of the middle 80% of its filled states, over all its element's atoms, and its marks are the means around their 10% and 90% points. Its count includes its share of the bonds, so a formally empty shell has one too.", "Energies are from the Fermi level, and states are counted down to −12 eV. A shell may have gaps between its marks, so its centre is a mean and needn't be a level. Weight in a distant band can pull a mark far out, and the centre too.", "Densities of states are of both spins, and are converged to about 5%, except beside narrow peaks and in dips. Those at the Fermi level are averaged over about 0.1 eV, so beside a steep edge they take in its tail.", "The rest of the states lies in shells that aren't named, such as most elements' outer s, or in no orbital, as between the atoms. Most metals' empty p shells aren't projected on, so their neighbours' counts and shares take in part of that weight.", "The empty d shell of Sr is projected on for the shares, and not for the counts.", "The d shell of Sr is wide enough to take in part of the neighbours' states, so its weight at the Fermi level can be too high."], "caution": "The crystal's structure or ground state is in some doubt; see the notes after the results.", "values": {"filled_shells": {"Rh 4d": {"electrons_per_atom": 8.8, "centre_eV": -1.89, "lower_mark_eV": -4.1, "upper_mark_eV": -0.5}, "Cu 3d": {"electrons_per_atom": 9.8, "centre_eV": -2.86, "lower_mark_eV": -4.0, "upper_mark_eV": -1.5}}, "states_at_the_fermi_level_per_eV_per_atom": 0.43, "mean_states_per_eV_per_atom_in_ranges_from_the_fermi_level": {"−1.5 to 0 eV": 1.14, "−0.3 to 0 eV": 0.59, "0 to 0.3 eV": 0.42, "0 to 1.5 eV": 0.43}, "shares_at_the_fermi_level_percent": {"Rh 4d": 40, "Cu 3d": 19, "Sr 4d": 13, "the rest": 27}, "states_at_the_fermi_level_per_eV_per_atom_of_its_element": {"Sr 4d": 0.23, "Rh 4d": 0.68, "Cu 3d": 0.16}}, "structure": {"origin_choice": 2, "cell": {"a": 4.22, "b": 6.75, "c": 5.577}, "sites": [["Sr", "2a", 0.25, 0.25, 0.113], ["Rh", "2b", 0.25, 0.75, 0.3564], ["Cu", "4e", 0.25, 0.0594, 0.5985]], "relaxed_in": "r²SCAN", "starting_structure": "a calculated one from the Alexandria database"}, "ground_state": {"method": "r²SCAN", "program": "our DFT code", "energy_above_hull_meV_per_atom": 53, "magnetic_order": "none"}, "notes_on_the_results": {"notes": ["Within 1.5 eV of the Fermi level the density of states, per eV and atom and averaged over about 0.1 eV, is highest (1.86) at −0.85 eV. Within 1.5 eV of the Fermi level it is lowest (0.28) at +0.55 eV.", "The remaining notes are on the crystal's structure and ground state.", "Another structure of this formula, one from Alexandria in space group R-3m, lies 13 meV per atom below the crystal."]}, "run_times": {"this_property": ["Our DFT code, r²SCAN single point with density of states, 2 runs (8 atoms, 378 k-points, 1,920-point k-mesh for the density of states): 22 to 45 s each on 16 vCPUs.", "Of these, the runs added for the analysis of the shells (methods run: r²SCAN) used 12 vCPU-minutes.", "Of these, the runs added for the analysis of the Fermi level (methods run: r²SCAN) used 5.9 vCPU-minutes.", "A calculation may also rest on runs that weren't added for it."]}}